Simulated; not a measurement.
{"formula": "SrAg2Se2", "space_group": "P-3m1", "property": "refractive index and optical absorption", "method": {"name": "r²SCAN+rVV10 by independent particles, moved to HSE06's gap, without excitons, local fields, phonons or spin–orbit coupling", "program": "dft", "known_error": "In our tests on 54 crystals with direct gaps over 1.2 eV, it missed the refractive index measured below the gap by 3% on average, while Abbe numbers were about a quarter too high, and absorption near the edge was often only half the measured."}, "notes": ["The onsets share the error of HSE06's gap. In our tests on 80 compounds of Cu or Ag, HSE06 missed the measured gap by 0.35 eV on average, and was usually too narrow.", "The remaining notes are on the crystal's structure and ground state.", "r²SCAN+rVV10 puts Cu's and Ag's filled d levels too high, so such a compound's gap is typically 0.6 to 1.1 eV too narrow, and can close."], "caution": "Some of these results are doubtful; see the notes after them.", "structure": {"cell": {"a": 4.41, "c": 7.231}, "sites": [["Ag", "2d", "1/3", "2/3", 0.3822], ["Sr", "1a", 0, 0, 0], ["Se", "2d", "1/3", "2/3", 0.76]], "relaxed_in": "r²SCAN+rVV10", "starting_structure": "a calculated one, made by putting other elements into a structure from the Materials Project or the Crystallography Open Database and relaxing it with the learned potential PET-OMat"}, "values": {"refractive_index_at_long_wavelengths": 2.6, "electronic_permittivity": 6.74, "refractive_index_at_589_nm": 2.8, "refractive_index_at_589_nm_by_polarisation": {"across c": 2.78, "along c": 2.84}, "birefringence_at_long_wavelengths": 0.029, "birefringence_at_589_nm": 0.062, "abbe_number": null, "onset_of_direct_absorption_at_1_per_μm_eV": 1.55, "onset_above_band_gap_eV": 0.05, "onset_of_direct_absorption_at_10_per_μm_eV": 2.93, "direct_absorption_at_589_nm_per_μm": 5.4, "efficiency_of_an_ideal_solar_cell_0.5_μm_thick_by_direct_absorption_percent": 29.8}, "ground_state": {"method": "r²SCAN+rVV10", "program": "dft", "energy_above_hull_meV_per_atom": 12, "magnetic_order": "none"}, "notes_on_the_results": {"notes": ["Every transition is moved up by 0.52 eV, which makes the least direct gap 1.50 eV, as in HSE06. That is also its band gap.", "The transition across r²SCAN+rVV10's least direct gap, at Γ, is allowed: its Kane energy 2|p|²/m is 3.84 eV, as a mean over polarisations (5.8 across c and 0.00 along c). That is summed over the 2 transitions within about 0.03 eV of the lowest. Another strong transition lies only 0.14 eV higher, and isn't counted.", "Some polarisation reaches 1 per μm at 1.52 eV, and at 1.65 eV all of them do, a spread of 0.13 eV. By axis, it is first reached at 1.52 eV across c and 1.65 eV along c.", "Up to 8 eV, the mean ε₂, smoothed, has peaks of 9.9 at 4.5 eV, 7.5 at 5.3 eV and 9.0 at 6.1 eV.", "Light of 589 nm lies above the direct gap, so the index there is the real part of a complex one, which we haven't tested and which can change fast with the wavelength. The mean index doesn't rise from 656 nm to 486, where it is 2.82 and 2.81, so it has no Abbe number.", "Sunlight (AM1.5G) offers 29.0 mA/cm² above the band gap of 1.50 eV, of which a film 500 nm thick on a mirror, with no reflection at its front, absorbs 27.0. With only the radiative loss of a perfect absorber with that gap, a film's efficiency would be 29.8%.", "Spin–orbit coupling, which is left out, narrows the band gap by 0.10 eV, and may move the onsets by as much."]}, "run_times": {"this_property": ["HSE06 single point (5 atoms, 144 k-points): 11 s on 16 vCPUs (AMD EPYC).", "r²SCAN+rVV10 single point with independent-particle optics, 2 runs (5 atoms, 320 k-points): 11 s (1 k-point for the optics, 14 empty bands) and 6.4 min (29 empty bands) on 4 vCPUs (AMD EPYC).", "Together these used 29 vCPU-minutes."]}}